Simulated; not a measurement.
{"series": "The residual resistivity of TaC (rock salt) with vacancies on sites of C", "what_changes": "their number", "about": "These values are gathered from the members' own records, and the series may have further members that aren't given here. A pair of members is compared in the methods that have both. The methods disagree on it if two put it in opposite orders, each by more than any stated margin, and it's otherwise too close to tell if one is within that margin. Signs are counted likewise. A percentage is null where the mean size is within the margin. Agreement between methods doesn't show that they're right.", "quantities": [{"quantity": "the residual resistivity, in µΩ·cm", "methods_and_checks": ["The Kubo–Greenwood formula on plane-wave DFT in VASP, with our own extrapolation from an added scattering rate η to none, in three random supercells of about 200 sites, with their atoms at rest after relaxations by a learned potential and then PBEsol. The cells' scatter leaves a value unsure by several per cent or more, in all the methods alike, so close members' order is unsure. We didn't calculate whether a crystal would hold so much disorder. We compared about 680 of our results with about 3 defects for each 100 sites, in PBEsol, with the dilute limit by another method and program, which they needn't match exactly. In hosts with ample carriers, about 530 defects with no spin gave a median of 0.99 times that limit, with four fifths between 0.78 and 1.22 times, and all between 0.3 and 2.5. Another 70 weak scatterers, whose limit is under 5 µΩ·cm, gave 0.8 to 2.3 times, and 34 that were run with spin 0.2 to 1.9. In semimetals and other hosts with few carriers, 46 gave 0.1 to 3.3 times. That leaves out the cases that we call unresolved and ten whose guests lay in another place, and no larger amount was compared. The functionals share these errors, so their spread is no bound on them. This method narrowly passed its lab check on crystals. r²SCAN (or PBEsol, for three with moments) was off by a factor of 1.32 on average, where our limit for passing is 1.35, against the measured residual resistivities of 21 crystals with 2 to 26% of vacancies or solutes. It gave 0.6 to 1.3 times the measured value, but 3.5 times for one nitride whose perfect crystal is unstable. It put in the right order all ten pairs that differ only in amount, and whose measured values differ by over 20%. None had interstitials or exchanged atoms, and none was of NiAl, TiN, Ru, Mo, Rh or Ir."], "members": [{"member": "2.9 for each 100 of all its sites, which is 6% of its C sites", "r²SCAN": 43.2, "PBEsol": 43.0, "LDA": 42.7}, {"member": "5.8 for each 100 of all its sites, which is 12% of its C sites", "r²SCAN": 80.7, "PBEsol": 80.4, "LDA": 79.8}, {"member": "12.0 for each 100 of all its sites, which is 24% of its C sites", "r²SCAN": 148.0, "PBEsol": 147.0, "LDA": 147.0}], "agreement": {"margin": 2.0, "all methods": {"on_each_member's_sign": {"agree": 3, "disagree": 0}, "on_each_pair's_order": {"agree": 3, "disagree": 0}}, "PBEsol against r²SCAN": {"on_each_member's_sign": {"agree": 3, "disagree": 0}, "on_each_pair's_order": {"agree": 3, "disagree": 0}, "mean_difference": -0.5, "mean_absolute_difference_as_percent_of_the_mean_size": 0.6, "mean_absolute_difference_in_changes_between_members_as_percent_of_their_mean_size": 0.8}, "LDA against r²SCAN": {"on_each_member's_sign": {"agree": 3, "disagree": 0}, "on_each_pair's_order": {"agree": 3, "disagree": 0}, "mean_difference": -0.8, "mean_absolute_difference_as_percent_of_the_mean_size": 0.9, "mean_absolute_difference_in_changes_between_members_as_percent_of_their_mean_size": 0.5}}}]}